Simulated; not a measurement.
{"subject": "Segregation of Sn to the coincidence interface of Cu(111) with Ti(0001)", "series": ["Guests at the coincidence interface of Cu(111) with Ti(0001), in which the guest changes", "Sn at the interfaces of Cu (fcc), in which the other material or the faces that meet changes"], "method": "Plane-wave PAW r²SCAN, at a cutoff of 450 eV, with no spin–orbit coupling, zero-point energy or entropy. The periodic cell has 120 sites and one guest for every 0.66 nm² of the interface, 8.8 Å from its images. Its size is fixed, and its second interface, whose atoms are held, is 14.7 Å away across the Cu. The learned potential PET-MAD proposed forms at the interface from 19 starts. r²SCAN relaxed 5 of those forms, mostly the likeliest to be lowest. The perfect crystal, in a cell of 108 sites, was searched likewise. The starts had the guest both on sites and in holes, and an atom that it replaces goes to the perfect crystal. A guest beside a vacancy wasn't tried, and a large one may lie lower there. Nor was it tried on the sites of the Ti or inside that, where it may lie lower. Relaxations ran to 0.015 eV/Å, looser than the program's default, on 6 k-points with a Gaussian smearing of 0.25 eV. Each energy is a single point on 35 k-points, at a smearing of 0.15 eV, with a search for lower electronic states, extrapolated to no smearing. In those the program solves a few k-points and interpolates to the rest, which isn't its default, and the search's trials take a coarser mesh. The other cells' meshes are about as dense. The other methods are such single points on r²SCAN's lowest structures, scaled to their own volume of Cu: PBEsol (360 eV, lengths × 0.9964) and RPBE (360 eV, lengths × 1.0269). Neighbours are an element's atoms up to 1.25 times as far as its nearest. A Bader charge is left out where the program warned that the basins are ill-defined. A segregation energy is a form's energy less that of the guest's lowest form in the perfect crystal, so a negative one means that the interface binds it. Whether the guest would dissolve or precipitate isn't tested.", "known_errors": "In our tests on 6 cases at interfaces, twice the area moved the lowest segregation energy by 0.04 eV on average (8% of the mean size, and at most 0.11 eV), and the change in the work of separation by 0.07 eV on average (8% of the mean size, and at most 0.18 eV). Harder searches on other potentials found a form over 0.05 eV lower, in the bulk or at the interface, in none of 20 random cases, and on the faces in 4 of 20. None of those tests had a compound wire or SiO2. ", "lab_check": "Too few measurements could be compared to pass or fail our segregation energies at interfaces. Against the only one, a loosely measured enthalpy at Al's interface with Al₂O₃, r²SCAN bound the guest too weakly, by 57% of the measured size.", "clean_interface": {"method": "r²SCAN", "surface_cells_of_wire_and_partner": [4, 3], "angle_between_their_shortest_lattice_vectors_deg": 30.0, "wire_strain_percent": 0, "partner_principal_strains_percent": [-0.6, -0.6], "wire_thickness_A": 14.7, "partner_thickness_A": 9.2, "wire_atoms_in_a_full_layer": 12, "wire_atoms_added_at_the_interface": 0, "wires_outer_layers": [{"atoms": 12, "spacing_from_the_partners_first_layer_A": 2.27}], "pairs_across_the_interface": {"Cu-Ti": {"shortest_A": 2.49, "within_3.5_A": {"pairs_per_nm2": 54.2, "mean_A": 2.88}}}, "work_of_separation_J_m2": 3.37, "work_of_parting_one_layer_within_the_wire_J_m2": 2.93, "found_by": "learned potentials' searches over translations and the number of the wire's atoms, with the lowest forms relaxed in r²SCAN. The orientation and termination were chosen, and the interface was kept sharp."}, "in_the_perfect_crystal": [{"form": "in place of Cu", "r²SCAN": {"site_without_the_guest": {"neighbours": "12 Cu at a mean 2.53 Å", "Voronoi_volume_A3": 11.4}, "guest_to_neighbours_A": {"Cu": [2.62, 2.62, 2.62, 2.62, 2.62, 2.62, 2.62, 2.62, 2.62, 2.62, 2.62, 2.62]}, "guest_Voronoi_volume_A3": 12.7, "largest_move_of_the_host_A": 0.09, "guest_Bader_charge_e": 0.35, "guest_Hirshfeld_moment_muB": 0.0}, "PBEsol": {"guest_Hirshfeld_moment_muB": 0.0}, "RPBE": {"guest_Hirshfeld_moment_muB": 0.0}}], "at_the_interface": [{"form": "in place of Cu, 1.1 Å from the plane (the roomiest site)", "such_places_per_nm2": 13.55, "r²SCAN": {"site_without_the_guest": {"neighbours": "9 Cu at a mean 2.54 Å and 1 Ti at a mean 2.49 Å", "Voronoi_volume_A3": 12.5}, "guest_to_neighbours_A": {"Cu": [2.52, 2.61, 2.62, 2.62, 2.64, 2.66, 2.67, 2.68, 2.73], "Ti": [2.72, 3.0, 3.03]}, "guest_Voronoi_volume_A3": 14.0, "largest_move_of_the_host_A": 0.26, "guest_Hirshfeld_moment_muB": 0.0, "segregation_energy_eV": -0.25}, "PBEsol": {"guest_Hirshfeld_moment_muB": 0.0}, "RPBE": {"guest_Hirshfeld_moment_muB": 0.0}}, {"form": "in place of Cu, 1.1 Å from the plane", "such_places_per_nm2": 4.52, "r²SCAN": {"site_without_the_guest": {"neighbours": "9 Cu at a mean 2.55 Å and 3 Ti at a mean 2.75 Å", "Voronoi_volume_A3": 12.3}, "guest_to_neighbours_A": {"Cu": [2.53, 2.53, 2.53, 2.66, 2.66, 2.66, 2.69, 2.69, 2.69], "Ti": [2.86, 2.86, 2.87]}, "guest_Voronoi_volume_A3": 13.6, "largest_move_of_the_host_A": 0.12, "guest_Hirshfeld_moment_muB": 0.0, "segregation_energy_eV": -0.25}}, {"form": "in place of Cu, 3.2 Å from the plane (the tightest site)", "such_places_per_nm2": 13.55, "r²SCAN": {"site_without_the_guest": {"neighbours": "12 Cu at a mean 2.54 Å", "Voronoi_volume_A3": 11.5}, "guest_to_neighbours_A": {"Cu": [2.58, 2.6, 2.6, 2.61, 2.61, 2.61, 2.62, 2.63, 2.65, 2.66, 2.67, 2.68]}, "guest_Voronoi_volume_A3": 12.8, "largest_move_of_the_host_A": 0.17, "guest_Bader_charge_e": 0.32, "guest_Hirshfeld_moment_muB": 0.0, "segregation_energy_eV": -0.09}}, {"form": "in place of Cu, 3.2 Å from the plane", "such_places_per_nm2": 4.52, "r²SCAN": {"site_without_the_guest": {"neighbours": "12 Cu at a mean 2.53 Å", "Voronoi_volume_A3": 11.5}, "guest_to_neighbours_A": {"Cu": [2.58, 2.58, 2.58, 2.62, 2.62, 2.62, 2.64, 2.64, 2.65, 2.65, 2.65, 2.65]}, "guest_Voronoi_volume_A3": 12.8, "largest_move_of_the_host_A": 0.16, "guest_Bader_charge_e": 0.32, "guest_Hirshfeld_moment_muB": 0.0, "segregation_energy_eV": -0.06}}, {"form": "near a site of Cu, whose atom it has pushed into a hole, 1.0 Å from the plane", "such_places_per_nm2": 13.55, "r²SCAN": {"site_without_the_guest": {"neighbours": "9 Cu at a mean 2.54 Å and 1 Ti at a mean 2.49 Å", "Voronoi_volume_A3": 12.5}, "guest_off_that_site_A": 0.88, "guest_to_neighbours_A": {"Cu": [2.44, 2.47, 2.48, 2.51, 2.55, 2.61, 2.64, 2.81, 3.02], "Ti": [2.79, 2.87, 3.26, 3.34]}, "guest_Voronoi_volume_A3": 13.5, "largest_move_of_the_host_but_for_the_pushed_atom_A": 0.99, "guest_Hirshfeld_moment_muB": 0.0, "segregation_energy_eV": 1.25}}], "lowest_form": {"segregation_energy_eV": {"r²SCAN": -0.25, "PBEsol": -0.27, "RPBE": -0.26}, "agreement": "The methods agree on the sign. In r²SCAN, PBEsol and RPBE the interface binds the guest. They span 0.02 eV, or 7% of the largest."}, "cohesion": {"method": "The cell is parted between its two materials by 13 Å of vacuum, with a dipole correction, and relaxed. The change in the work of separation is the guest's energy on the faces less that in its lowest form at the interface (Rice and Wang's measure), so a positive one strengthens it and a negative one embrittles it. This is ideal brittle parting, with no plasticity, and it matters only as far as the guest gathers there. r²SCAN relaxed 4 of the potential's forms on the faces. The two materials stay joined at the cell's second interface.", "lab_check": "This sort missed its lab check, of the sign of a guest's effect on adhesion. With the guest in the lowest form that counted on either face, r²SCAN (in some cases r²SCAN+rVV10) had the right sign in 12 of 13 cases where it lowers a measured adhesion, and in 6 of 11 where it raises one (3 of 11 before we found values on oxides' faces unsound, and stopped counting them). With the guest kept on the wire's face those were 9 of 13 and 9 of 11. Most of the measurements are loose, and a bare face can be far more reactive than a real one.", "doubts": ["Some of these results are doubtful; see the notes after them."], "with_the_guest_on_the_face_of_the_wire": {"form": "in place of Cu, 0.7 Å beyond the outermost plane of the face of Cu", "r²SCAN": {"site_without_the_guest": {"neighbours": "9 Cu at a mean 2.52 Å"}, "guest_off_that_site_A": 0.65, "guest_to_neighbours_A": {"Cu": [2.64, 2.64, 2.64, 2.64, 2.64, 2.64, 3.02, 3.02, 3.03]}, "largest_move_of_the_host_A": 0.06, "guest_Bader_charge_e": 0.23, "guest_Hirshfeld_moment_muB": 0.0, "change_in_work_function_eV": -0.11, "segregation_energy_eV": -1.51}, "PBEsol": {"guest_Hirshfeld_moment_muB": 0.0}, "RPBE": {"guest_Hirshfeld_moment_muB": 0.0}, "change_in_work_of_separation_eV_per_guest": {"r²SCAN": -1.25, "PBEsol": -1.16, "RPBE": -0.93}, "at_this_coverage": {"r²SCAN": {"J_m2": -0.3, "percent_of_the_clean_work": -8.9}}, "agreement": "The methods agree on the sign. In r²SCAN, PBEsol and RPBE it lowers the work of separation of the interface. They span 0.32 eV, or 26% of the largest."}, "with_the_guest_on_the_face_of_the_other_material": {"form": "added, 2.1 Å beyond the outermost plane of the face of Ti", "r²SCAN": {"guest_to_neighbours_A": {"Ti": [2.6]}, "largest_move_of_the_host_A": 0.47, "guest_Hirshfeld_moment_muB": 0.04, "change_in_work_function_eV": 0.45, "segregation_energy_eV": -1.48}, "PBEsol": {"guest_Hirshfeld_moment_muB": 0.06}, "RPBE": {"guest_Hirshfeld_moment_muB": 0.07}, "change_in_work_of_separation_eV_per_guest": {"r²SCAN": -1.23, "PBEsol": -1.03, "RPBE": -1.02}, "at_this_coverage": {"r²SCAN": {"J_m2": -0.3, "percent_of_the_clean_work": -8.8}}, "agreement": "The methods agree on the sign. In r²SCAN, PBEsol and RPBE it lowers the work of this parting, which isn't the easiest. They span 0.21 eV, or 17% of the largest."}, "notes_on_the_results": {"doubts": ["In r²SCAN, PBEsol and RPBE, on the faces, the cell without the guest is magnetic, and the guest can change its moments.", "The clean Cu parts more easily within itself, so this isn't where the joint would break, and its own atoms may also gain by staying on the other face."]}}, "structure": {"about": "The lowest form at the interface, relaxed in r²SCAN, in Å, from the guest outwards. The interface is normal to z.", "cell": [[7.585, 4.379, 0.0], [-7.585, 4.379, 0.0], [0.0, 0.0, 23.902]], "atoms": "Sn 0.00 0.00 0.00; Cu 1.25 -2.19 -0.02; Cu -2.60 0.19 -0.14; Cu 1.14 2.35 -0.16; Cu -0.08 -1.41 -2.21; Cu 2.64 0.18 -0.09; Cu -1.50 -2.20 -0.11; Cu -1.34 2.31 0.03; Cu 1.22 0.85 -2.23; Ti -0.65 1.04 2.42; Cu -1.33 0.86 -2.22; Ti 1.93 -0.59 2.23; Ti -0.52 -2.00 2.21; Cu 2.44 -1.34 -2.18; Cu -2.62 -1.34 -2.19; Cu -0.10 3.04 -2.20; Ti 2.00 2.36 2.19; Ti -3.13 -0.58 2.20; Cu 3.64 -2.11 -0.12; Cu -0.01 -4.22 -0.12; Cu 1.22 -3.55 -2.19; Cu -3.88 -2.06 -0.02; Cu -1.34 -3.56 -2.20; Cu 3.76 0.85 -2.18; Cu 1.18 -0.61 -4.26; Ti -0.62 3.84 2.20; Ti -3.07 2.42 2.21; Cu -1.34 -0.61 -4.25; Cu -3.88 0.84 -2.20; Cu -0.08 1.58 -4.27; Ti 1.16 0.92 4.47; Ti -1.44 -0.59 4.47; Ti 1.10 -1.99 4.48; Cu 5.06 -0.01 -0.05; Cu -5.07 0.02 -0.06; Ti 4.46 0.96 2.23; Cu -0.08 -2.81 -4.26; Cu 2.46 1.58 -4.26; Cu -2.61 1.58 -4.25; Ti -1.47 2.47 4.54; Cu 4.98 -1.37 -2.16; Cu 2.44 -2.79 -4.25; Cu 3.71 -0.61 -4.23; Cu -2.60 -2.79 -4.25; Cu -5.12 -1.36 -2.19; Ti 3.62 -0.55 4.45; Cu -3.87 -0.61 -4.25; Ti -1.40 -3.44 4.45; Ti -3.89 0.93 4.43; Ti -5.63 0.92 2.24; Ti -3.97 -1.96 4.48; Cu -0.10 0.13 -6.32; Cu 1.17 -2.06 -6.32; Cu 2.44 0.13 -6.31; Cu -1.36 -2.06 -6.31; Cu 1.17 2.32 -6.31; Cu -2.62 0.13 -6.31; Cu -1.36 2.32 -6.32; Ti -0.57 0.92 6.86; Ti 1.96 -0.56 6.87; Ti -0.55 -2.01 6.87; Ti 1.98 2.37 6.87; Ti -3.09 -0.56 6.87; Cu 6.23 -0.62 -4.25; Cu 3.70 -2.05 -6.30; Cu -0.09 -4.25 -6.30; Cu -3.88 -2.06 -6.31; Cu -6.40 -0.62 -4.25; Ti -6.50 -0.59 4.43; Ti -0.56 3.83 6.87; Ti -3.09 2.37 6.87; Cu 4.96 0.13 -6.30; Cu -5.15 0.13 -6.31; Ti 4.49 0.92 6.85; Cu -0.11 -1.32 -8.37; Cu 1.16 0.87 -8.35; Cu -1.37 0.87 -8.38; Cu 2.42 -1.32 -8.37; Cu -2.63 -1.31 -8.37; Ti -5.62 0.91 6.85; Cu -0.11 3.06 -8.37; Cu 1.16 -3.51 -8.37; Cu -1.37 -3.51 -8.35; Cu 3.69 0.87 -8.37; Ti 1.13 0.90 9.09; Ti -1.40 -0.56 9.09; Cu -3.90 0.88 -8.35; Ti 1.13 -2.02 9.10; Ti -1.40 2.36 9.10; Cu 4.95 -1.31 -8.37; Ti 3.66 -0.56 9.09; Ti -1.40 -3.48 9.09; Cu -5.16 -1.31 -8.37; Ti -3.93 0.90 9.09; Ti -3.93 -2.02 9.10; Cu 1.15 -0.55 -10.41; Cu -0.10 1.61 -10.42; Cu -1.38 -0.58 -10.46; Cu -0.14 -2.77 -10.41; Cu 2.39 1.61 -10.41; Cu -2.67 1.61 -10.41; Cu 2.42 -2.77 -10.41; Cu 3.67 -0.57 -10.45; Cu -2.63 -2.77 -10.42; Cu -3.91 -0.55 -10.41; Ti -6.46 -0.56 9.09; Cu -0.13 0.17 11.33; Cu 2.39 0.18 11.33; Cu -1.41 -2.02 11.33; Cu 1.12 2.36 11.33; Cu -2.66 0.18 11.33; Cu 1.13 -2.02 11.54; Cu -1.40 2.36 11.54; Cu 3.65 -2.02 11.33; Cu -0.13 -4.20 11.33; Cu 6.20 -0.55 -10.41; Cu -6.44 -0.58 -10.45; Cu -3.93 -2.02 11.54; Cu 4.93 0.17 11.33; Cu -5.19 0.17 11.33"}, "run_times": ["relaxations with the learned potential PET-MAD, which propose the guest's sites, 3 runs (108 to 120 atoms): 125 to 193 s each on 16 vCPUs (AMD EPYC, Intel Xeon).", "r²SCAN relaxation, 12 runs (108 to 121 atoms): 87 to 734 s each on 8 vCPUs (AMD EPYC, Intel Xeon).", "r²SCAN single point, with a search for lower electronic states, in the DFT code, 7 runs (108 to 121 atoms): 354 to 1,879 s each on 16 vCPUs (AMD EPYC, Intel Xeon).", "r²SCAN single point, with a search for lower electronic states, in the DFT code, 2 runs (108 to 120 atoms): 37 to 118 s each on one H200.", "PBEsol stresses of the perfect crystal, for its lattice, in the DFT code (1 atoms): 4 s on 16 vCPUs (AMD EPYC).", "PBEsol single point, with a search for lower electronic states, in the DFT code, 2 runs (108 atoms): 315 to 319 s each on 8 vCPUs (AMD EPYC).", "RPBE stresses of the perfect crystal, for its lattice, in the DFT code (1 atoms): 5 s on 16 vCPUs (AMD EPYC).", "RPBE single point, with a search for lower electronic states, in the DFT code, 2 runs (108 atoms): 418 to 466 s each on 8 vCPUs (AMD EPYC).", "PBEsol single point, with a search for lower electronic states, in the DFT code, 3 runs (120 to 121 atoms): 23 to 70 s each on one H100.", "PBEsol single point, with a search for lower electronic states, in the DFT code, 2 runs (120 atoms): 21 to 31 s each on one H200.", "RPBE single point, with a search for lower electronic states, in the DFT code, 3 runs (120 to 121 atoms): 25 to 80 s each on one H100.", "RPBE single point, with a search for lower electronic states, in the DFT code, 2 runs (120 atoms): 23 to 26 s each on one H200.", "r²SCAN relaxation (120 atoms): 27 s on one H200.", "r²SCAN relaxation, 8 runs (120 to 121 atoms): 21 to 51 s each on one H100.", "r²SCAN single point, with a search for lower electronic states, in the DFT code, 2 runs (120 to 121 atoms): 53 to 62 s each on one H100."]}